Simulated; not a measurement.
{"formula": "Y7Al", "space_group": "Fm-3m", "property": "magnetic ground state among collinear orders", "method": {"name": "r²SCAN", "program": "dft", "known_error": "On metals with no moment on V to Ni or in an f shell in our tests, it told rightly whether a magnet has a net moment or is an antiferromagnet in 4 of 7, gave moments to 7 of 18 that have no magnetic order, and made weak magnets' moments several times too large. Its competing phases and elements may have used any of our builds. Put on one zero, their energies agreed within 0.13 meV per atom in nine of ten, but about one magnetic run in fifty ended in another state."}, "values": {"magnetic_order": "none", "kind_of_order_is_decided_in_this_method": true, "net_moment_μB_per_formula_unit": 0.0}, "structure": {"cell": {"a": 9.948}, "sites": [["Y", "4a", 0, 0, 0], ["Y", "24d", 0, 0.25, 0.25], ["Al", "4b", 0.5, 0.5, 0.5]], "relaxed_in": "r²SCAN", "starting_structure": "a calculated one from the Alexandria database"}, "ground_state": {"method": "r²SCAN", "program": "dft", "energy_above_hull_meV_per_atom": 140}, "notes_on_the_results": {"notes": ["No lower state came from starting with parallel spins."]}}